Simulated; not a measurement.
{"formula": "K2Co(HPO3)2·2H2O", "space_group": "C2/m", "property": "band gap and magnetic moments under pressure", "method": {"name": "r²SCAN+U (U = 2.3 eV on Co), from cells of slightly less and more volume with the shape and atoms relaxed, at 0 K", "program": "dft", "known_error": "In our tests of r²SCAN on nine mostly stiff crystals without moments, the gap's dE/d ln V was on average 1.0 eV from the measured one and its dE/dP 7 meV per GPa, though a soft crystal's error per GPa can be many times that, and those tests say nothing of a magnet's slopes."}, "notes": ["The remaining notes are on the crystal's structure and ground state.", "In our tests on oxides, the gap in r²SCAN with a U missed measured ones by 0.5 eV on average, and was about as often too wide as too narrow.", "r²SCAN+U can choose the wrong magnetic order, or give one to a crystal that really has none."], "caution": "Some of these results are doubtful; see the notes after them.", "structure": {"cell": {"a": 12.585, "b": 5.318, "c": 7.32, "beta": 115.88}, "sites": [["K", "4i", 0.3373, 0, 0.2134], ["Co", "2a", 0, 0, 0], ["H", "4i", 0.2301, 0, 0.6134], ["H", "8j", 0.0316, 0.1485, 0.3513], ["P", "4i", 0.3505, 0, 0.757], ["O", "4i", 0.0151, 0, 0.7157], ["O", "4i", 0.4223, 0, 0.6343], ["O", "8j", 0.1349, 0.2636, 0.1159]], "relaxed_in": "r²SCAN+U (U = 2.3 eV on Co)", "starting_structure": "a measured one from the Crystallography Open Database"}, "values": {"gap_slope_with_pressure_meV_per_GPa": -1.6, "gap_slope_with_log_volume_eV": 0.05, "least_direct_gap_slope_with_log_volume_eV": 0.04, "log_moment_slope_with_log_volume": 0.0, "hydrostatic_bulk_modulus_GPa": 29.9}, "ground_state": {"method": "r²SCAN+U", "program": "dft", "energy_above_hull_meV_per_atom": 45, "band_gap_eV": 3.81, "magnetic_order": "antiferromagnetic"}, "notes_on_the_results": {"notes": ["With 2% less and more volume (steps of 0.02 in ln V), and the shape and atoms relaxed, in the same magnetic order, the pressure changes by +0.64 and −0.56 GPa, which is a bulk modulus of 29.9 GPa. Each 1% of volume changes a by 0.26%, b by 0.16% and c by 0.35%, and the angles too.", "The r²SCAN+U gap changes by −1 meV when squeezed and by +1 meV when stretched, so dE/d ln V is 0.05 eV and dE/dP is −1.6 meV per GPa.", "The gap stays direct, so the least direct gap has nearly the same slope.", "The integral of the spin density's size, which is 0.16 μB per atom, changes by 0.00% when squeezed and by 0.00% when stretched, so d ln m/d ln V is 0.00.", "A slope of under 1 eV in the volume is within the method's error, so even its sign is unsure.", "The remaining notes are on the crystal's structure and ground state.", "The lowest calculated mixture of competing phases rests on the fitted energy of Co, with which that metal's compounds are usually off by 0.1 eV for each of its atoms, and seldom by over 0.3. Alloys and other metal-rich compounds of Co are left out in r²SCAN+U, and one of them might lower the mixture."]}, "run_times": {"this_property": ["r²SCAN+U relaxation in a fixed cell, 11 runs (38 atoms, 96 k-points, spin-polarised): from 51 s (2 steps) to 2.4 min (8 steps) on 16 vCPUs (AMD EPYC), summing to 17 min.", "r²SCAN+U single point with band energies, 3 runs (38 atoms, 96 k-points, spin-polarised): from 49 s (bands at 53 k-points) to 55 s (bands at 77 k-points) on 16 vCPUs (AMD EPYC), summing to 2.6 min.", "Together these used 5.2 vCPU-hours."]}}